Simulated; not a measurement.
{"title": "On LiF(100), AlF(CH₃)₂ hands one CH₃ to one Li atom, and leaves with one of the surface's halogen atoms", "sort": "barrier of a ligand exchange", "process": "A model of a step in thermal atomic layer etching. Materials and reagents are varied systematically, so this pair needn't be a known or workable etch.", "equation": "F* + AlF(CH₃)₂ → CH₃* + AlF₂(CH₃)", "notation": "A star marks what is bound to the surface. Each gas is the one written molecule, though some would condense or form dimers, as those of Al and Ga do strongly.", "surface": "LiF(100). The reacting atom is one of the top Li atoms, chosen for its low coordination. It starts with 5 F as neighbours, of which no F is terminal. Only paths that hand the ligand to that atom were searched.", "series": [{"series": "On fluorides and fluorinated surfaces, AlF(CH₃)₂ hands one CH₃ to a metal atom, and leaves with one of the surface's halogen atoms", "what_changes": "the surface", "here": "LiF(100)"}, {"series": "On LiF(100), a reagent hands one CH₃ to one Li atom, and leaves with one of the surface's halogen atoms", "what_changes": "the reagent", "here": "AlF(CH₃)₂"}, {"series": "On LiF(100), a compound of Al hands one CH₃ to one Li atom, and leaves with one of the surface's halogen atoms", "what_changes": "the ligands that stay", "here": "AlF(CH₃)₂"}], "method": {"slab": "The slab was cut from the crystal, at r²SCAN+rVV10's lattice, as a stoichiometric and nonpolar one whose ending the learned potential PET-MAD chose. Both its sides were relaxed in r²SCAN+rVV10 before its lowest atoms were held. For this record DFT relaxed all but the 60 held atoms of the slab's 150 (Li₇₅F₇₅), in a periodic cell of 11.58 by 11.58 Å at 118° (1.18 nm²) that is 25 Å high.", "dft": "Plane-wave PAW DFT, with a cutoff of 570 eV (around which the plane waves fade out), the Γ point alone, Gaussian smearing of 0.02 eV and a dipole correction. Each gas is one molecule in a box, at the same cutoff. Structures were converged on r²SCAN+rVV10's own forces, to 0.03 eV/Å unless a doubt says otherwise, by our optimiser, in which a learned potential only chooses the next point. Each energy is then a single point with a search for lower electronic states, magnetic ones included. The values in HSE06-D3(BJ), rev-vdW-DF2, RPBE and ωB97M-V are such single points on r²SCAN+rVV10's structures, and not those methods' own minima or saddles. RPBE has no dispersion term, so can put a state that dispersion binds, as it does a large adsorbed molecule, far too high.", "search": "Paths were searched with the potential PET-MAD (PET-MAD-S 1.6, learned from r²SCAN without spin), with D3(BJ) added. From 32 choices of reacting atoms it relaxed 202 poses with the bonds half made, tried to climb from 35 of them to saddles, and drove the bonds from 20 other starts, and found 21 paths, repeats included. The choices were of these sorts: Al goes to a bridging F of the same Li atom; Al goes to a bridging F that isn't bonded to that Li atom. 2 of the lowest paths were then tried in DFT. The record gives one that runs downhill from the gas if there is one, and otherwise the lowest, preferring those without side reactions. A lower path, or another reaction altogether, may exist. Any barrier between the gas and the path's start wasn't searched for in DFT. Where a path's products lie above its saddle, it was ranked mostly by their energy in the potential. The potential also searched for deeper bound states, from about 30 starts in which the ligand had already passed. By the potential, none was deep enough for its rise to the products to exceed the path's largest.", "zero_point_terms": "They are harmonic, from the vibrations of 20 atoms at and around the reacting bonds, with all the others held.", "warnings": "The optimiser's points go through the program's interface for dynamics, which can warn of a trajectory's energy whenever the search jumps to an unrelated structure. A real change of electronic state at a given structure shows against its single point, and is then listed as a doubt."}, "known_errors": ["This sort missed our check against the temperatures at which chlorosilanes begin to exchange Cl for F on fluoride powders, which tests only an order. Over 14 cases, the path's highest point over the free reagent in r²SCAN+rVV10 put 16 of 22 like pairs (73%) in the measured order, where the mark was 75% and chance gives 50%. No other reagent or sort of surface was tested. Si(CH₃)₄, which doesn't react, lay above SiCl₄ on 5 of the 5 fluorides that have both values, where the mark was 5 of 6. No single step's measured barrier was found.", "A search with twice the effort and another seed led DFT to a highest saddle or a product over 0.1 eV lower in 8 of 28 repeated cases (by up to 1.19 eV), and to another sort of outcome in 3. On bare oxides alone, it found a lower one in 4 of 7. A finer k-mesh changed 14 cases' energies by 0.003 eV on average (0.4% of their mean size), and by at most 0.01.", "Molecules and crystals passed our check of the changes between like cases, against measured or tabulated enthalpies, which include the vibrations that these energies lack. r²SCAN+rVV10's mean errors, with their shares of the enthalpies' mean size, were 0.17 eV (5%) for 19 sublimations of halides, 0.10 eV (9%) for 13 gaseous dimers and adducts, 0.31 eV (33%) for 9 gas reactions that each exchange two to four F for Cl (half of it from InF₃ alone) and 0.33 eV (35%) for 4 reactions that form gaseous acetylacetonates. In the first two groups its values mostly lie above the enthalpies. On r²SCAN+rVV10's structures the four shares were 4, 8, 50 and 52% in HSE06-D3(BJ); 11, 10, 39 and 46% in rev-vdW-DF2; 43, 42, 41 and 53% in RPBE; 4, 5, 35 and 24% in ωB97M-V.", "Energies are electronic ones, extrapolated to no smearing, with no zero-point, thermal or entropy terms and no spin–orbit coupling. They hold for this slab and coverage, and the slab's size wasn't varied for this case."], "doubts": ["Some of these results are doubtful; see the notes after them."], "reacting_bonds": {"site_and_mechanism": "Al goes to a bridging F of the same Li atom", "bonds_to_form": ["C157–Li52", "Al151–F123"], "bonds_to_break": ["Al151–C157"], "bonds_free_to_break_or_stay": ["F123–Li52"]}, "outcome": "No saddle was found on this path. The atoms were dragged into the product's bonding, and fell out of it when they were let go. So as far as it was followed, the step needs only the rise to the products apart. The rest of the way to the gas wasn't calculated.", "values": [{"quantity": "rise with no saddle", "definition": "The energy of the products apart less that of the path's start. r²SCAN+rVV10 found no saddle on the way. The other methods didn't test for one.", "eV": {"r²SCAN+rVV10": 3.23, "HSE06-D3(BJ)": 3.28, "rev-vdW-DF2": 2.92, "RPBE": 2.29, "ωB97M-V": 3.09}, "agreement": "The slab's 4 methods with dispersion span 0.36 eV, or 11% of r²SCAN+rVV10's value.", "zero_point_term_to_add_eV": {"r²SCAN+rVV10": -0.07}}, {"quantity": "adsorption energy", "definition": "The energy of the path's start less that of the reactants apart. It's negative where the gas binds. That state is a chemically bound adduct, with Al151–F123 formed. Only places near the reacting sites were searched.", "eV": {"r²SCAN+rVV10": -1.61, "HSE06-D3(BJ)": -1.73, "rev-vdW-DF2": -1.3, "RPBE": -0.6, "ωB97M-V": -1.5}, "agreement": "The slab's 4 methods with dispersion agree on the sign, and span 0.43 eV, or 27% of r²SCAN+rVV10's value. RPBE, without dispersion, has the same sign as r²SCAN+rVV10.", "zero_point_term_to_add_eV": {"r²SCAN+rVV10": 0.06}}, {"quantity": "reaction energy", "definition": "The energy of the products apart less that of the reactants apart. It's negative where the step releases energy. The surface after was relaxed from this path's end, and may not be in its lowest form.", "eV": {"r²SCAN+rVV10": 1.62, "HSE06-D3(BJ)": 1.55, "rev-vdW-DF2": 1.62, "RPBE": 1.69, "ωB97M-V": 1.59}, "agreement": "The slab's 4 methods with dispersion agree on the sign, and span 0.07 eV, or 4% of r²SCAN+rVV10's value. RPBE, without dispersion, has the same sign as r²SCAN+rVV10.", "zero_point_term_to_add_eV": {"r²SCAN+rVV10": -0.02}}], "notes": ["DFT also converged a saddle of a proposed path, at +0.51 eV from the reactants apart, which isn't on the path that is given."], "states": {"about": "All of these are r²SCAN+rVV10's, unless a key names another method. An atom's number is its place in the cell, and a bonded neighbour is any atom within about 1.3 times the sum of the covalent radii, which at a saddle can be a mere contact. Energies count from the surface before the step, with any arriving gas far away. Stiff vibrations are the harmonic ones above 1300 cm⁻¹, of the atoms around the reacting bonds alone. A slab's gap and edges are those of the whole thin slab at its k-points, surface states and underside included, so they aren't the material's own. Where a molecule has no bound empty level, its LUMO is a state of its box. The dipole is the whole cell's, and is positive where its positive end is on top. A bond is called parted once it's over a fifth longer than at first, so its atoms can still be bonded neighbours.", "in_order": [{"state": "the surface before the step", "is": "a minimum", "lengths_Å": {"F123–Li52": 1.99}, "bonded_neighbours_Å": {"Li52": "F110 1.95, F129 1.99, F124 1.99, F122 1.99, F123 1.99", "F123": "Li62 1.98, Li56 1.99, Li52 1.99, Li53 1.99, Li54 2.00"}, "bader_charges_e": {"Li52": 0.92, "F123": -0.91}, "gap_eV": {"r²SCAN+rVV10": 7.77, "HSE06-D3(BJ)": 8.75}, "band_edges_from_the_vacuum_eV": {"r²SCAN+rVV10": {"highest_filled": -8.18, "lowest_empty": -0.41}, "HSE06-D3(BJ)": {"highest_filled": -9.27, "lowest_empty": -0.53}}, "dipole_e_Å": -0.02}, {"state": "the arriving gas", "is": "a molecule of AlC₂H₆F", "lengths_Å": {"Al151–C157": 1.94}, "bonded_neighbours_Å": {"Al151": "F152 1.66, C153 1.94, C157 1.94", "C157": "H160 1.09, H158 1.09, H159 1.09, Al151 1.94"}, "bader_charges_e": {"Al151": 2.41, "C157": -0.77}, "homo_lumo_gap_eV": {"r²SCAN+rVV10": 6.17, "HSE06-D3(BJ)": 6.67}}, {"state": "the path's start", "is": "a minimum", "energy_eV": -1.61, "lengths_Å": {"C157–Li52": 2.9, "Al151–F123": 1.83, "Al151–C157": 1.96, "F123–Li52": 2.14}, "bonded_neighbours_Å": {"Li52": "F122 1.90, F110 1.97, F124 1.99, F129 1.99, F123 2.14", "F123": "Al151 1.83, Li62 2.06, Li52 2.14, Li56 2.14, Li53 2.29, Li54 2.47", "Al151": "F152 1.71, F123 1.83, C157 1.96, C153 1.96", "C157": "H158 1.09, H159 1.10, H160 1.10, Al151 1.96"}, "bader_charges_e": {"Li52": 0.91, "F123": -0.94, "Al151": 2.48, "C157": -0.73, "sum over the atoms from the gas": 0.0}, "gap_eV": {"r²SCAN+rVV10": 5.47, "HSE06-D3(BJ)": 5.99}, "dipole_e_Å": -0.39, "other_bonds_since_the_reactants": "Li53–F152 formed, and Li54–F123 parted"}, {"state": "the path's end", "is": "no minimum, but the point to which the atoms were dragged", "energy_eV": -0.3, "lengths_Å": {"C157–Li52": 2.22, "Al151–F123": 1.78, "Al151–C157": 2.59, "F123–Li52": 2.35}, "other_bonds_since_the_reactants": "Li52–H160 and Li53–F152 formed, and Li54–F123 parted"}, {"state": "the surface after the step", "is": "a minimum", "lengths_Å": {"C157–Li52": 2.34}, "stiff_vibrations_per_cm": [1446, 1520, 2914, 2956, 2967], "bonded_neighbours_Å": {"Li52": "F122 1.95, F110 1.98, F129 2.00, F124 2.03, C157 2.34", "C157": "H158 1.10, H159 1.11, H160 1.11, Li62 2.31, Li56 2.32, Li52 2.34, Li53 2.34"}, "bader_charges_e": {"Li52": 0.91, "C157": -0.63}, "gap_eV": {"r²SCAN+rVV10": 4.56, "HSE06-D3(BJ)": 5.04}, "band_edges_from_the_vacuum_eV": {"r²SCAN+rVV10": {"highest_filled": -5.25, "lowest_empty": -0.69}, "HSE06-D3(BJ)": {"highest_filled": -5.84, "lowest_empty": -0.8}}, "dipole_e_Å": -0.2, "other_bonds_since_the_reactants": "Li53–C157, Li56–C157, Li56–H159, Li62–C157 and Li62–H158 formed"}, {"state": "the leaving gas", "is": "a molecule of AlCH₃F₂", "lengths_Å": {"Al151–F123": 1.64}, "stiff_vibrations_per_cm": [1446, 1447, 3033, 3102, 3125], "bonded_neighbours_Å": {"F123": "Al151 1.64", "Al151": "F123 1.64, F152 1.64, C153 1.92"}, "bader_charges_e": {"F123": -0.88, "Al151": 2.49}, "homo_lumo_gap_eV": {"r²SCAN+rVV10": 7.11, "HSE06-D3(BJ)": 7.69}}]}, "structures": {"about": "Positions in Å of the reacting groups and the atoms that hold them, with the vacuum along +z. The minima and saddles are r²SCAN+rVV10's. The slab is periodic in its plane, so two bonded atoms may be printed a cell apart.", "the path's start": "Li52 5.84 5.90 13.97; Li53 6.66 2.96 14.15; Li54 4.79 4.08 11.90; Li56 3.68 2.29 13.97; Li62 2.97 5.17 13.92; F110 5.77 5.77 12.01; F122 6.82 7.52 13.98; F123 4.70 4.13 14.37; F124 7.50 4.79 13.97; F129 4.08 6.81 13.96; Al151 4.97 3.96 16.17; F152 6.43 3.09 16.03; C153 3.49 2.85 16.81; H154 3.60 2.65 17.87; H155 2.51 3.33 16.69; H156 3.42 1.87 16.32; C157 5.26 5.79 16.82; H158 4.37 6.42 16.73; H159 5.53 5.77 17.88; H160 6.08 6.32 16.32", "the surface after the step": "Li52 5.81 5.84 13.98; Li53 6.51 3.04 13.99; Li54 4.77 4.09 11.91; Li56 3.71 2.35 13.97; Li62 3.03 5.12 13.97; F110 5.78 5.77 12.01; F122 6.82 7.50 13.99; F124 7.54 4.78 13.96; F129 4.09 6.85 13.96; C157 4.74 4.09 15.12; H158 4.03 4.73 15.67; H159 4.59 3.12 15.63; H160 5.70 4.41 15.56"}, "notes_on_the_results": {"doubts": ["The path was followed only to where the leaving halogen is still bonded to the surface, so a saddle may follow, and the rise may be larger."]}, "run_times": ["search for a molecule's low forms with the learned potential OrbMol-v2, 2 runs (7 to 10 atoms): 15 to 18 s each on 8 vCPUs (AMD EPYC).", "search for the step's paths with the learned potential PET-MAD and D3(BJ) (160 atoms): 6,458 s on 16 vCPUs (AMD EPYC).", "r²SCAN+rVV10 relaxation, with the learned potential PET-MAD choosing the steps, 7 runs (150 to 160 atoms): 24 to 205 s each on 16 vCPUs (AMD EPYC, Intel Xeon).", "r²SCAN+rVV10 single point, with a search for lower electronic states, 9 runs (150 to 160 atoms): 33 to 157 s each on 16 vCPUs (AMD EPYC, AMD EPYC 9755, Intel Xeon 6975P-C).", "r²SCAN+rVV10 relaxation of a molecule in the DFT code, with the learned potential PET-MAD choosing the steps, 3 runs (7 to 10 atoms): 31 to 71 s each on 8 vCPUs (AMD EPYC 9755, Intel Xeon).", "r²SCAN+rVV10 single point of a molecule in the DFT code, with a search for lower electronic states, 5 runs (7 to 10 atoms): 34 to 61 s each on 8 vCPUs (AMD EPYC, AMD EPYC 9755, Intel Xeon).", "r²SCAN+rVV10 search for saddles and their ends in the DFT code, with the learned potential PET-MAD choosing the steps (160 atoms): 3,649 s on 16 vCPUs (Intel Xeon).", "rev-vdW-DF2 single point of a molecule in the DFT code, with a search for lower electronic states, 4 runs (7 to 10 atoms): 22 to 26 s each on 8 vCPUs (AMD EPYC, AMD EPYC 9755).", "RPBE single point of a molecule in the DFT code, with a search for lower electronic states, 4 runs (7 to 10 atoms): 12 to 17 s each on 8 vCPUs (AMD EPYC, AMD EPYC 9755, Intel Xeon).", "HSE06-D3(BJ) single point of a molecule in the DFT code, with a search for lower electronic states, 4 runs (7 to 10 atoms): 29 to 32 s each on 8 vCPUs (AMD EPYC, AMD EPYC 9755).", "ωB97M-V single point of a molecule in the DFT code, with a search for lower electronic states, 3 runs (7 to 10 atoms): 83 to 118 s each on 8 vCPUs (AMD EPYC, AMD EPYC 9755).", "rev-vdW-DF2 single point, with a search for lower electronic states, 3 runs (150 to 153 atoms): 28 to 48 s each on 16 vCPUs (AMD EPYC).", "RPBE single point, with a search for lower electronic states, 3 runs (150 to 153 atoms): 17 to 47 s each on 16 vCPUs (AMD EPYC, Intel Xeon 6975P-C).", "HSE06-D3(BJ) single point, with a search for lower electronic states (150 atoms): 15 s on one H100.", "ωB97M-V single point, with a search for lower electronic states (150 atoms): 19 s on one H100.", "rev-vdW-DF2 single points on 2 structures in the DFT code, with a search for lower electronic states (160 atoms): 76 s on 16 vCPUs (AMD EPYC).", "RPBE single points on 2 structures in the DFT code, with a search for lower electronic states (160 atoms): 111 s on 16 vCPUs (Intel Xeon).", "HSE06-D3(BJ) single points on 2 structures in the DFT code, with a search for lower electronic states (160 atoms): 30 s on one H100.", "ωB97M-V single points on 2 structures in the DFT code, with a search for lower electronic states (160 atoms): 45 s on one H100.", "r²SCAN+rVV10 force constants by finite differences in the DFT code, 3 runs (150 to 160 atoms): 673 to 801 s each on 16 vCPUs (AMD EPYC, Intel Xeon, Intel Xeon 6975P-C).", "r²SCAN+rVV10 force constants by finite differences in the DFT code, 2 runs (7 to 10 atoms): 257 to 361 s each on 8 vCPUs (AMD EPYC 9755, Intel Xeon 6975P-C).", "search for bound states with the learned potential PET-MAD and D3(BJ) (160 atoms): 454 s on 16 vCPUs (Intel Xeon).", "HSE06-D3(BJ) single point, with a search for lower electronic states (150 atoms): 21 s on one H200.", "ωB97M-V single point, with a search for lower electronic states (150 atoms): 25 s on one H200.", "search for low forms with the learned potential PET-MAD and D3(BJ) (153 atoms): 1,147 s on 16 vCPUs (Intel Xeon).", "HSE06-D3(BJ) single point, with a search for lower electronic states (153 atoms): 600 s on 16 vCPUs (Intel Xeon).", "ωB97M-V single point, with a search for lower electronic states (153 atoms): 448 s on 16 vCPUs (AMD EPYC).", "r²SCAN+rVV10 relaxation of a molecule in the DFT code, with the learned potential OrbMol-v2 choosing the steps, 2 runs (7 to 10 atoms): 18 to 28 s each on 16 vCPUs (AMD EPYC).", "a run of the DFT code that needed more memory (10 atoms): 49 s on 8 vCPUs (AMD EPYC).", "ωB97M-V single point of a molecule in the DFT code, with a search for lower electronic states (10 atoms): 19 s on one H200."]}